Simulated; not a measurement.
{"formula": "SrSi2O5", "space_group": "Cmce", "property": "barrier to an ion's migration", "of": {"ion": "Sr", "charge": 2, "mechanism": "interstitial", "path": "the easiest"}, "method": {"name": "a search for hops in the learned potential PET-MAD, which gave no path to be calculated in r²SCAN", "program": "UPET 0.3.1 and ASE 3.30", "known_error": "For insulators' own interstitials we have compared only four barriers with measurements, and plain r²SCAN was 0.2 to 0.4 eV too low for F in three fluorites, and 0.06 for Ag in AgBr."}, "notes": ["Within one search, any second potential only recalculates the energies, with no atom moved, and its figures aren't given here.", "The remaining notes are on the crystal's structure and ground state.", "The gap in r²SCAN is typically 20 to 30% too narrow, by our tests."], "caution": "The crystal's structure or ground state is in some doubt; see the notes after the results.", "structure": {"cell": {"a": 5.242, "b": 9.29, "c": 13.467}, "sites": [["Sr", "8f", 0, 0.1591, 0.0836], ["Si", "8f", 0, 0.008, 0.6381], ["Si", "8f", 0, 0.1764, 0.8172], ["O", "8e", 0.25, 0.2515, 0.25], ["O", "8f", 0, 0.0144, 0.7569], ["O", "8f", 0, 0.1626, 0.3977], ["O", "16g", 0.2455, 0.0924, 0.9066]], "relaxed_in": "r²SCAN", "starting_structure": "a measured one from the Crystallography Open Database"}, "values": {"barrier_eV": null}, "ground_state": {"method": "r²SCAN", "program": "dft", "energy_above_hull_meV_per_atom": 117, "magnetic_order": "none"}, "notes_on_the_results": {"notes": ["No barrier is given, since in the learned potential PET-MAD the atoms round the interstitial rearrange too far for it to be followed from site to site, which can be a sign that the crystal itself is unstable. That rests on structures that the potential relaxed and DFT didn't.", "The remaining notes are on the crystal's structure and ground state.", "Learned potentials relaxed some other structures of this formula and put them higher, and DFT didn't calculate them, so one may still be lower."]}, "run_times": {"this_property": ["The learned potential PET-MAD, relaxations and nudged elastic bands for an interstitial's hops, unfinished (97 atoms): 4.3 min on 16 vCPUs (AMD EPYC)."]}}